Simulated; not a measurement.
{"formula": "ZnIn4", "space_group": "I4/mmm", "property": "plasma frequency and Fermi velocity", "method": {"name": "r²SCAN", "program": "The DFT code and BoltzTraP2 26.3.1", "known_error": "In our tests on 28 metals, its plasma frequencies missed the measured ones by 13% in the median and were mostly too high, most of all in the magnets Fe and FeSn, at 1.7 and 2.6 times the measured."}, "notes": ["BoltzTraP2 interpolated the bands from 1903 irreducible k-points. The sums over the Fermi surface are at 300 K, without spin–orbit coupling. The plasma frequency is Drude's, unscreened. All electrons are taken to have one mean free path λ, which isn't calculated. Correlations that make electrons heavier are left out."], "values": {"plasma_frequency_eV": 9.82, "rms_fermi_velocity_1e5_m_per_s": 15.3, "resistivity_times_mean_free_path_1e-16_ohm_m2": 8.09, "lowest_plasma_frequency_eV": 9.57, "highest_plasma_frequency_eV": 9.94, "resistivity_times_mean_free_path_along_best_axis_1e-16_ohm_m2": 7.84, "resistivity_times_mean_free_path_along_worst_axis_1e-16_ohm_m2": 8.63}, "structure": {"cell": {"a": 3.242, "c": 22.743}, "sites": [["Zn", "2a", 0, 0, 0], ["In", "4e", 0, 0, 0.1947], ["In", "4e", 0, 0, 0.4152]], "relaxed_in": "r²SCAN", "starting_structure": "a calculated one from the Alexandria database"}, "ground_state": {"method": "r²SCAN", "program": "dft", "energy_above_hull_meV_per_atom": 71, "magnetic_order": "none"}, "notes_on_the_results": {"notes": ["The plasma frequency is 9.94 eV in the ab plane and 9.57 along c, with a root mean square of 9.82. On their own k-mesh, these sums have 0.38 states per eV and atom at the Fermi level.", "The resistivity times λ is 7.84 × 10⁻¹⁶ Ω m² in the ab plane and 8.63 along c, with a harmonic mean of 8.09.", "The remaining notes are on the crystal's structure and ground state.", "The crystal's relaxation began in space group Fmmm with 5 atoms in the primitive cell, and ended within 0.03 Å of the higher symmetry of space group I4/mmm."]}, "run_times": {"this_property": ["r²SCAN single point with band energies, 5 runs (5 atoms, 405 k-points): from 11 s (bands at 112 k-points) to 23 s (bands at 320 k-points) on 4 vCPUs (AMD EPYC), summing to 94 s.", "r²SCAN single point with band energies, 2 runs (5 atoms, 405 k-points): 10 s (bands at 741 k-points) and 15 s (bands at 1,903 k-points) on 16 vCPUs (AMD EPYC).", "BoltzTraP2, band interpolation and Boltzmann transport, 4 runs (5 atoms, 6 bands): from 9 s (112 irreducible k-points) to 23 s (1,903 irreducible k-points) on 4 vCPUs (AMD EPYC), summing to 51 s.", "Together these used 16 vCPU-minutes."]}}